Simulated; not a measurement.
{"formula": "La2RhGe3", "space_group": "P6/mmm", "property": "orbital make-up of the electronic states", "method": {"name": "r²SCAN, with Löwdin's projections of the states", "program": "our DFT code", "known_error": "In our tests on 61 crystals, our DFT code and VASP agreed within 0.05 eV on a centre and 1 point on a share nine times in ten, but another choice of orbitals often changes a share by 10 to 60% of itself, and typically moves a centre by 0.1 eV, or by 0.3 for an early metal's d and 0.7 for a metal's p."}, "notes": ["Our DFT code projects the states on free atoms' orbitals, made orthogonal by Löwdin's method, and our own script averages over energy, so counts and shares are approximate.", "A shell's centre is the mean energy of the middle 80% of its filled states, over all its element's atoms, and its marks are the means around their 10% and 90% points. Its count includes its share of the bonds, so a formally empty shell has one too.", "Energies are from the Fermi level, and states are counted down to −12 eV, or −17 for La 5d, Ge 4s and Ge 4p. A shell may have gaps between its marks, so its centre is a mean and needn't be a level. Weight in a distant band can pull a mark far out, and the centre too.", "Densities of states are of both spins, and are converged to about 5%, except beside narrow peaks and in dips. Those at the Fermi level are averaged over about 0.1 eV, so beside a steep edge they take in its tail.", "The rest of the states lies in shells that aren't named, such as most elements' outer s, or in no orbital, as between the atoms. Most metals' empty p shells aren't projected on, so their neighbours' counts and shares take in part of that weight.", "The d shell of La is wide enough to take in part of the neighbours' states, so its weight in the filled states and at the Fermi level can be too high.", "The f shell of La is empty in the free atom, so its count is mixed in from other states, and its weight in the filled states and at the Fermi level depends much on the projection."], "caution": "The crystal's structure or ground state is in some doubt; see the notes after the results.", "values": {"filled_shells": {"La 5d": {"electrons_per_atom": 2.0, "centre_eV": -2.39, "lower_mark_eV": -7.7, "upper_mark_eV": -0.4}, "La 4f": {"electrons_per_atom": 0.2, "centre_eV": -1.62, "lower_mark_eV": -4.9, "upper_mark_eV": -0.2}, "Rh 4d": {"electrons_per_atom": 8.4, "centre_eV": -2.32, "lower_mark_eV": -3.8, "upper_mark_eV": -0.9}, "Ge 4s": {"electrons_per_atom": 1.3, "centre_eV": -8.8, "lower_mark_eV": -10.8, "upper_mark_eV": -4.6}, "Ge 4p": {"electrons_per_atom": 2.8, "centre_eV": -2.88, "lower_mark_eV": -6.7, "upper_mark_eV": -0.8}}, "states_at_the_fermi_level_per_eV_per_atom": 0.49, "mean_states_per_eV_per_atom_in_ranges_from_the_fermi_level": {"−1.5 to 0 eV": 0.66, "−0.3 to 0 eV": 0.45, "0 to 0.3 eV": 0.37, "0 to 1.5 eV": 0.46}, "shares_at_the_fermi_level_percent": {"La 5d": 39, "Ge 4p": 31, "Rh 4d": 17, "La 4f": 6, "Ge 4s": 1, "the rest": 6}, "states_at_the_fermi_level_per_eV_per_atom_of_its_element": {"La 5d": 0.59, "La 4f": 0.088, "Rh 4d": 0.51, "Ge 4s": 0.006, "Ge 4p": 0.3}}, "structure": {"cell": {"a": 8.558, "c": 4.329}, "sites": [["La", "1a", 0, 0, 0], ["La", "3f", 0.5, 0, 0], ["Rh", "2d", "1/3", "2/3", 0.5], ["Ge", "6m", 0.1686, 0.3372, 0.5]], "relaxed_in": "r²SCAN", "starting_structure": "a calculated one, made by putting other elements into a structure from the Materials Project or the Crystallography Open Database and relaxing it with the learned potential PET-OMat"}, "ground_state": {"method": "r²SCAN", "program": "our DFT code", "energy_above_hull_meV_per_atom": 0, "magnetic_order": "none"}, "notes_on_the_results": {"notes": ["Within 1.5 eV of the Fermi level the density of states, per eV and atom and averaged over about 0.1 eV, is highest (1.12) at the upper end of that range. Within 1.5 eV of the Fermi level it is lowest (0.29) at +0.65 eV.", "The remaining notes are on the crystal's structure and ground state.", "Learned potentials relaxed some other structures of this formula and put them higher, and DFT didn't calculate them, so one may still be lower."]}, "run_times": {"this_property": ["Our DFT code, r²SCAN single point with density of states (12 atoms, 200 k-points, 1,215-point k-mesh for the density of states): 22 s on 16 vCPUs (AMD EPYC)."]}}